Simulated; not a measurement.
{"series": "the step X–Y + H₂ → X–H + H–Y (X and Y are the bond's own atoms), at the bonds of one interface in a stack of amorphous SiO₂ on amorphous InGaZnO₄, at interface 1, amorphous InGaZnO₄ under amorphous SiO₂", "what_changes": "the bond", "about": "These values are gathered from the members' own records, and the series may have further members that aren't given here. A pair of members is compared in the methods that have both. The methods disagree on it if two put it in opposite orders, each by more than any stated margin, and it's otherwise too close to tell if one is within that margin. Signs are counted likewise. A percentage is null where the mean size is within the margin. Agreement between methods doesn't show that they're right.", "quantities": [{"quantity": "the barrier from the start, in eV", "methods_and_checks": ["Plane-wave PAW DFT, with waves that fade out about a cutoff of 510 eV and end at 561, the one k-point (¼, ¼, ¼) and 0.01 eV of Gaussian smearing. A learned potential proposed each route, and r²SCAN and HSE06 each relaxed its ends and its elastic band, unless a member's note says otherwise. The other hybrids are single points on HSE06's path, and the other functionals on r²SCAN's. Each member has its own lowest route, so the partner atoms can differ, as well as what the series changes. A route has a start and an end. Each is this route's own local minimum, with the reactants or the products side by side, and their lowest form can lie well under it. Against 10 measured activation energies of H₂'s reaction with dangling bonds and of the H's loss, with zero-point terms, HSE06 was 0.35 eV off on average (16% of their size). That missed our marks, but beat predicting no change between like cases. The others' mean misses were: HISS 0.36 eV (17%), r²SCAN 0.39 eV (18%). At the Si and Ge of a channel, its barriers counted from H₂ in the gas were on average 0.33 eV too low (21%), and its energies to free an H atom 0.48 eV too high (18%). Some of the measured barriers count from H₂ dissolved in the oxide, which could move that first error by 0.1 eV (6%) either way. Those are all in Si, SiGe, SiC or SiO₂, and no other material's, passivant's or step's energy was checked."], "members": [{"member": "one of the stack's own In–O bonds, at In36–O130, 1.8 Å into the amorphous InGaZnO₄ from interface 1, amorphous InGaZnO₄ under amorphous SiO₂", "HSE06": 0.27, "HISS": 0.38, "r²SCAN": 0.26, "r²SCAN+rVV10": 0.24, "RPBE": 0.28}, {"member": "one of the stack's own Si–O bonds, at Si147–O176, 0.4 Å into the amorphous InGaZnO₄ from interface 1, amorphous InGaZnO₄ under amorphous SiO₂", "note": "The two paths differ in whether Zn49–O61 changes, so some of the functionals' spread may come from that.", "HSE06": 1.71, "HISS": 1.89, "r²SCAN": 1.74, "r²SCAN+rVV10": 1.74, "RPBE": 1.58}, {"member": "one of the stack's own Zn–O bonds, at Zn56–O105, 0.6 Å into the amorphous SiO₂ from interface 1, amorphous InGaZnO₄ under amorphous SiO₂", "note": "In HSE06 no part of the molecule ends on the bond's own Zn56. The two paths differ in whether Zn56–H246 changes, so some of the functionals' spread may come from that.", "HSE06": 2.44, "HISS": 2.52, "r²SCAN": 2.43, "r²SCAN+rVV10": 2.4, "RPBE": 2.63}], "agreement": {"margin": 0.05, "all methods": {"on_each_member's_sign": {"agree": 3, "disagree": 0}, "on_each_pair's_order": {"agree": 3, "disagree": 0}}, "HISS against HSE06": {"on_each_member's_sign": {"agree": 3, "disagree": 0}, "on_each_pair's_order": {"agree": 3, "disagree": 0}, "mean_difference": 0.123, "mean_absolute_difference_as_percent_of_the_mean_size": 8.4, "mean_absolute_difference_in_changes_between_members_as_percent_of_their_mean_size": 4.6}, "r²SCAN against HSE06": {"on_each_member's_sign": {"agree": 3, "disagree": 0}, "on_each_pair's_order": {"agree": 3, "disagree": 0}, "mean_difference": 0.00333, "mean_absolute_difference_as_percent_of_the_mean_size": 1.1, "mean_absolute_difference_in_changes_between_members_as_percent_of_their_mean_size": 1.8}, "r²SCAN+rVV10 against HSE06": {"on_each_member's_sign": {"agree": 3, "disagree": 0}, "on_each_pair's_order": {"agree": 3, "disagree": 0}, "mean_difference": -0.0133, "mean_absolute_difference_as_percent_of_the_mean_size": 2.3, "mean_absolute_difference_in_changes_between_members_as_percent_of_their_mean_size": 3.2}, "RPBE against HSE06": {"on_each_member's_sign": {"agree": 3, "disagree": 0}, "on_each_pair's_order": {"agree": 3, "disagree": 0}, "mean_difference": 0.0233, "mean_absolute_difference_as_percent_of_the_mean_size": 7.5, "mean_absolute_difference_in_changes_between_members_as_percent_of_their_mean_size": 14.7}}}, {"quantity": "the reverse barrier, in eV", "methods_and_checks": ["Plane-wave PAW DFT, with waves that fade out about a cutoff of 510 eV and end at 561, the one k-point (¼, ¼, ¼) and 0.01 eV of Gaussian smearing. A learned potential proposed each route, and r²SCAN and HSE06 each relaxed its ends and its elastic band, unless a member's note says otherwise. The other hybrids are single points on HSE06's path, and the other functionals on r²SCAN's. Each member has its own lowest route, so the partner atoms can differ, as well as what the series changes. A route has a start and an end. Each is this route's own local minimum, with the reactants or the products side by side, and their lowest form can lie well under it. Against 10 measured activation energies of H₂'s reaction with dangling bonds and of the H's loss, with zero-point terms, HSE06 was 0.35 eV off on average (16% of their size). That missed our marks, but beat predicting no change between like cases. The others' mean misses were: HISS 0.36 eV (17%), r²SCAN 0.39 eV (18%). At the Si and Ge of a channel, its barriers counted from H₂ in the gas were on average 0.33 eV too low (21%), and its energies to free an H atom 0.48 eV too high (18%). Some of the measured barriers count from H₂ dissolved in the oxide, which could move that first error by 0.1 eV (6%) either way. Those are all in Si, SiGe, SiC or SiO₂, and no other material's, passivant's or step's energy was checked."], "members": [{"member": "one of the stack's own In–O bonds, at In36–O130, 1.8 Å into the amorphous InGaZnO₄ from interface 1, amorphous InGaZnO₄ under amorphous SiO₂", "HSE06": 0.14, "HISS": 0.17, "r²SCAN": 0.06, "r²SCAN+rVV10": 0.05, "RPBE": 0.05}, {"member": "one of the stack's own Si–O bonds, at Si147–O176, 0.4 Å into the amorphous InGaZnO₄ from interface 1, amorphous InGaZnO₄ under amorphous SiO₂", "note": "The two paths differ in whether Zn49–O61 changes, so some of the functionals' spread may come from that.", "HSE06": 1.82, "HISS": 1.93, "r²SCAN": 1.81, "r²SCAN+rVV10": 1.82, "RPBE": 1.62}, {"member": "one of the stack's own Zn–O bonds, at Zn56–O105, 0.6 Å into the amorphous SiO₂ from interface 1, amorphous InGaZnO₄ under amorphous SiO₂", "note": "In HSE06 no part of the molecule ends on the bond's own Zn56. The two paths differ in whether Zn56–H246 changes, so some of the functionals' spread may come from that.", "HSE06": 0.38, "HISS": 0.48, "r²SCAN": 0.32, "r²SCAN+rVV10": 0.31, "RPBE": 0.22}], "agreement": {"margin": 0.05, "all methods": {"on_each_member's_sign": {"agree": 2, "disagree": 0, "too_close_to_tell": 1}, "on_each_pair's_order": {"agree": 3, "disagree": 0}}, "HISS against HSE06": {"on_each_member's_sign": {"agree": 3, "disagree": 0}, "on_each_pair's_order": {"agree": 3, "disagree": 0}, "mean_difference": 0.08, "mean_absolute_difference_as_percent_of_the_mean_size": 10.3, "mean_absolute_difference_in_changes_between_members_as_percent_of_their_mean_size": 4.8}, "r²SCAN against HSE06": {"on_each_member's_sign": {"agree": 3, "disagree": 0}, "on_each_pair's_order": {"agree": 3, "disagree": 0}, "mean_difference": -0.05, "mean_absolute_difference_as_percent_of_the_mean_size": 6.4, "mean_absolute_difference_in_changes_between_members_as_percent_of_their_mean_size": 4.2}, "r²SCAN+rVV10 against HSE06": {"on_each_member's_sign": {"agree": 2, "disagree": 0, "too_close_to_tell": 1}, "on_each_pair's_order": {"agree": 3, "disagree": 0}, "mean_difference": -0.0533, "mean_absolute_difference_as_percent_of_the_mean_size": 6.8, "mean_absolute_difference_in_changes_between_members_as_percent_of_their_mean_size": 5.4}, "RPBE against HSE06": {"on_each_member's_sign": {"agree": 2, "disagree": 0, "too_close_to_tell": 1}, "on_each_pair's_order": {"agree": 3, "disagree": 0}, "mean_difference": -0.15, "mean_absolute_difference_as_percent_of_the_mean_size": 19.2, "mean_absolute_difference_in_changes_between_members_as_percent_of_their_mean_size": 6.5}}}, {"quantity": "the reaction energy, in eV", "methods_and_checks": ["Plane-wave PAW DFT, with waves that fade out about a cutoff of 510 eV and end at 561, the one k-point (¼, ¼, ¼) and 0.01 eV of Gaussian smearing. A learned potential proposed each route, and r²SCAN and HSE06 each relaxed its ends and its elastic band, unless a member's note says otherwise. The other hybrids are single points on HSE06's path, and the other functionals on r²SCAN's. Each member has its own lowest route, so the partner atoms can differ, as well as what the series changes. A route has a start and an end. Each is this route's own local minimum, with the reactants or the products side by side, and their lowest form can lie well under it. Against 10 measured activation energies of H₂'s reaction with dangling bonds and of the H's loss, with zero-point terms, HSE06 was 0.35 eV off on average (16% of their size). That missed our marks, but beat predicting no change between like cases. The others' mean misses were: HISS 0.36 eV (17%), r²SCAN 0.39 eV (18%). At the Si and Ge of a channel, its barriers counted from H₂ in the gas were on average 0.33 eV too low (21%), and its energies to free an H atom 0.48 eV too high (18%). Some of the measured barriers count from H₂ dissolved in the oxide, which could move that first error by 0.1 eV (6%) either way. Those are all in Si, SiGe, SiC or SiO₂, and no other material's, passivant's or step's energy was checked."], "members": [{"member": "one of the stack's own In–O bonds, at In36–O130, 1.8 Å into the amorphous InGaZnO₄ from interface 1, amorphous InGaZnO₄ under amorphous SiO₂", "HSE06": 0.13, "HISS": 0.21, "r²SCAN": 0.2, "r²SCAN+rVV10": 0.19, "RPBE": 0.23}, {"member": "one of the stack's own Si–O bonds, at Si147–O176, 0.4 Å into the amorphous InGaZnO₄ from interface 1, amorphous InGaZnO₄ under amorphous SiO₂", "note": "The two paths differ in whether Zn49–O61 changes, so some of the functionals' spread may come from that.", "HSE06": -0.12, "HISS": -0.04, "r²SCAN": -0.06, "r²SCAN+rVV10": -0.08, "RPBE": -0.04}, {"member": "one of the stack's own Zn–O bonds, at Zn56–O105, 0.6 Å into the amorphous SiO₂ from interface 1, amorphous InGaZnO₄ under amorphous SiO₂", "note": "In HSE06 no part of the molecule ends on the bond's own Zn56. The two paths differ in whether Zn56–H246 changes, so some of the functionals' spread may come from that.", "HSE06": 2.06, "HISS": 2.04, "r²SCAN": 2.12, "r²SCAN+rVV10": 2.1, "RPBE": 2.41}], "agreement": {"margin": 0.05, "all methods": {"on_each_member's_sign": {"agree": 2, "disagree": 0, "too_close_to_tell": 1}, "on_each_pair's_order": {"agree": 3, "disagree": 0}}, "HISS against HSE06": {"on_each_member's_sign": {"agree": 2, "disagree": 0, "too_close_to_tell": 1}, "on_each_pair's_order": {"agree": 3, "disagree": 0}, "mean_difference": 0.0467, "mean_absolute_difference_as_percent_of_the_mean_size": 7.8, "mean_absolute_difference_in_changes_between_members_as_percent_of_their_mean_size": 4.6}, "r²SCAN against HSE06": {"on_each_member's_sign": {"agree": 3, "disagree": 0}, "on_each_pair's_order": {"agree": 3, "disagree": 0}, "mean_difference": 0.0633, "mean_absolute_difference_as_percent_of_the_mean_size": 8.2, "mean_absolute_difference_in_changes_between_members_as_percent_of_their_mean_size": 0.5}, "r²SCAN+rVV10 against HSE06": {"on_each_member's_sign": {"agree": 3, "disagree": 0}, "on_each_pair's_order": {"agree": 3, "disagree": 0}, "mean_difference": 0.0467, "mean_absolute_difference_as_percent_of_the_mean_size": 6.1, "mean_absolute_difference_in_changes_between_members_as_percent_of_their_mean_size": 0.9}, "RPBE against HSE06": {"on_each_member's_sign": {"agree": 2, "disagree": 0, "too_close_to_tell": 1}, "on_each_pair's_order": {"agree": 3, "disagree": 0}, "mean_difference": 0.177, "mean_absolute_difference_as_percent_of_the_mean_size": 22.9, "mean_absolute_difference_in_changes_between_members_as_percent_of_their_mean_size": 12.4}}}, {"quantity": "the top's height over the separated reactants, with the site neutral, any molecule in the gas and any carrier at the band edge of amorphous InGaZnO₄, in eV", "methods_and_checks": ["Plane-wave PAW DFT, with waves that fade out about a cutoff of 510 eV and end at 561, the one k-point (¼, ¼, ¼) and 0.01 eV of Gaussian smearing. A learned potential proposed each route, and r²SCAN and HSE06 each relaxed its ends and its elastic band, unless a member's note says otherwise. The other hybrids are single points on HSE06's path, and the other functionals on r²SCAN's. Each member has its own lowest route, so the partner atoms can differ, as well as what the series changes. A route has a start and an end. Each is this route's own local minimum, with the reactants or the products side by side, and their lowest form can lie well under it. Against 10 measured activation energies of H₂'s reaction with dangling bonds and of the H's loss, with zero-point terms, HSE06 was 0.35 eV off on average (16% of their size). That missed our marks, but beat predicting no change between like cases. The others' mean misses were: HISS 0.36 eV (17%), r²SCAN 0.39 eV (18%). At the Si and Ge of a channel, its barriers counted from H₂ in the gas were on average 0.33 eV too low (21%), and its energies to free an H atom 0.48 eV too high (18%). Some of the measured barriers count from H₂ dissolved in the oxide, which could move that first error by 0.1 eV (6%) either way. Those are all in Si, SiGe, SiC or SiO₂, and no other material's, passivant's or step's energy was checked."], "members": [{"member": "one of the stack's own In–O bonds, at In36–O130, 1.8 Å into the amorphous InGaZnO₄ from interface 1, amorphous InGaZnO₄ under amorphous SiO₂", "HSE06": 1.14, "HISS": 1.17, "r²SCAN": 1.09, "r²SCAN+rVV10": 0.98, "RPBE": 1.53}, {"member": "one of the stack's own Si–O bonds, at Si147–O176, 0.4 Å into the amorphous InGaZnO₄ from interface 1, amorphous InGaZnO₄ under amorphous SiO₂", "note": "The two paths differ in whether Zn49–O61 changes, so some of the functionals' spread may come from that.", "HSE06": 2.78, "HISS": 2.86, "r²SCAN": 2.74, "r²SCAN+rVV10": 2.63, "RPBE": 3.12}, {"member": "one of the stack's own Zn–O bonds, at Zn56–O105, 0.6 Å into the amorphous SiO₂ from interface 1, amorphous InGaZnO₄ under amorphous SiO₂", "note": "In HSE06 no part of the molecule ends on the bond's own Zn56. The two paths differ in whether Zn56–H246 changes, so some of the functionals' spread may come from that.", "HSE06": 2.44, "HISS": 2.51, "r²SCAN": 2.39, "r²SCAN+rVV10": 2.27, "RPBE": 2.71}], "agreement": {"margin": 0.05, "all methods": {"on_each_member's_sign": {"agree": 3, "disagree": 0}, "on_each_pair's_order": {"agree": 3, "disagree": 0}}, "HISS against HSE06": {"on_each_member's_sign": {"agree": 3, "disagree": 0}, "on_each_pair's_order": {"agree": 3, "disagree": 0}, "mean_difference": 0.06, "mean_absolute_difference_as_percent_of_the_mean_size": 2.8, "mean_absolute_difference_in_changes_between_members_as_percent_of_their_mean_size": 3.0}, "r²SCAN against HSE06": {"on_each_member's_sign": {"agree": 3, "disagree": 0}, "on_each_pair's_order": {"agree": 3, "disagree": 0}, "mean_difference": -0.0467, "mean_absolute_difference_as_percent_of_the_mean_size": 2.2, "mean_absolute_difference_in_changes_between_members_as_percent_of_their_mean_size": 0.6}, "r²SCAN+rVV10 against HSE06": {"on_each_member's_sign": {"agree": 3, "disagree": 0}, "on_each_pair's_order": {"agree": 3, "disagree": 0}, "mean_difference": -0.16, "mean_absolute_difference_as_percent_of_the_mean_size": 7.5, "mean_absolute_difference_in_changes_between_members_as_percent_of_their_mean_size": 1.2}, "RPBE against HSE06": {"on_each_member's_sign": {"agree": 3, "disagree": 0}, "on_each_pair's_order": {"agree": 3, "disagree": 0}, "mean_difference": 0.333, "mean_absolute_difference_as_percent_of_the_mean_size": 15.7, "mean_absolute_difference_in_changes_between_members_as_percent_of_their_mean_size": 7.3}}}]}